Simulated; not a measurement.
{"what": "Modifying a surface, as before an etch: H replaced by Br, on Si(111), with one H on each top Si atom", "coverage": "6 exchanges in the cell, which is 5.2 per nm², or 2/3 for each (1×1) cell of the unreconstructed face", "series": "The coverage changes, through 1, 3, 6 and 9 in the cell.", "method": "Plane-wave PAW DFT in our DFT code, with a smooth cutoff centred on 570 eV, a Γ-centred 3×3 mesh, a dipole correction, and Gaussian smearing of 0.02 eV, extrapolated to zero. Slabs and gases were relaxed in r²SCAN+rVV10. RPBE, rev-vdW-DF2 and HSE06 are single points on the r²SCAN+rVV10 structures and lattice, and of those only rev-vdW-DF2 has dispersion. The cell keeps the untreated lattice, so a modified layer can be strained. Energies have no zero-point, thermal or spin–orbit terms, and none is a barrier. Each slab's energy had a search for lower electronic states, spin-polarised ones included (a lighter one in HSE06). Each gas is the lowest of a few shapes, in each functional's own lowest spin, which needn't be the measured ground state.", "starting_surface": "H₁₈Si₅₄, over 115.2 Å². The slab was cut from the bulk crystal, with 3 bilayers and an H-capped back. The lowest bilayer and its H are held.", "search": "Basin hopping with short anneals, on the learned potentials PET-MAD-XS and PET-MAD-S (1.6), which have no spin, tried 8,543 structures, with the added atoms on the surface, in its bonds and beneath it. The lowest structures on like materials, at a lower coverage (repeated at other sites) and with other added elements were also tried here, first on a learned potential. The structure shown was missed by this coverage's own search, and made from the lowest with another element in the added one's place. The surface's own atoms could move, but none was added or lost beyond the exchange, which fixes only the net composition. A structure didn't count if a molecule had come off (but for a hydride that hydrogen bonds hold), if two like added atoms had bonded, if one lay among the held atoms, or if it stood over 6 Å above the starting top. DFT calculated 6 of them and relaxed 5, with PET-MAD-S choosing the optimiser's steps. The lowest in this cell needn't be the real surface's form, nor one that it can reach.", "known_errors": "This kind's check against measurements passed for structures, and missed for energies and levels. In r²SCAN+rVV10, 25 bond lengths of adatoms on metals, Si and Ge were off by a mean 1.3% (0.03 Å), and the commonest site was right in all 30 layers, though for I on Ni(100) the lowest structure was a rebuilt one, and not the measured overlayer. It overbound H, O, Cl and I on metals by a mean 12% of the bond to the free atom (0.41 eV in 14 cases, against a mark of 8%), and by 28% in the four with a halogen. On those 14, rev-vdW-DF2 erred by 12% and RPBE by 5%. They take the lowest calculated coverage, which can be below the measured one. In r²SCAN+rVV10, eight changes of a work function, ionisation energy or electron affinity were off by a mean 38% (0.51 eV, against a mark of 25%), and 11 of 12 measured signs were right. The largest error was 87% (2.6 eV), for O on diamond, where the search found a rebuilt layer that the real surface needn't have. No binding energy was checked on a semiconductor. Against nine measured enthalpies of reactions among main-group gases, the bare electronic energies were off by a mean 2% (0.16 eV) in r²SCAN+rVV10, 8% in RPBE, 5% in rev-vdW-DF2 and 2% in HSE06. Against four of tungsten's fluorides, which also lack spin–orbit coupling, r²SCAN+rVV10 overbound by a mean 7% (0.9 eV). Removal energies haven't been checked against measurements, and aren't etch rates. They can jump by several eV between coverages, with how well the hole heals. Of about 1,600 whose remaining atoms another calculation also reached, a fifth were over 10% lower with the rest in its lowest known form. RPBE's removal energies can be far below the others'. In one test each on Si, TiN and HfO₂, relaxing the slabs in RPBE at its own volume raised them by 1, 5 and 19% (up to 0.65 eV), which closed under a fifth of that difference. A second search, twice as hard and from another seed, ended over 0.05 eV a cell above or below the first in 3 of 78 plain overlayers, and in 33 of 76 rebuilt layers. Those 33 differed by a median 3% of the mean reaction energy (0.04 eV), and four by over 10%. On the same structures and one k-point, VASP differed from our DFT code by a mean 0.7% in both 173 reaction energies (0.01 eV) and 100 removal energies (0.03 eV).", "lowest_structure_in_r²SCAN+rVV10": "The added atoms lie on the surface, and break none of its back bonds.", "reaction_energies_eV (negative is downhill)": [{"reaction": "H(surface) + HBr(g) → Br(surface) + H₂(g)", "mean_from_the_starting_surface": {"r²SCAN+rVV10": -0.9, "RPBE": -0.57, "rev-vdW-DF2": -0.89, "HSE06": -0.64}, "methods_on_its_sign": "they agree", "mean_from_3_to_6_in_the_cell": {"r²SCAN+rVV10": -0.84, "RPBE": -0.47, "rev-vdW-DF2": -0.83, "HSE06": -0.56}}, {"reaction": "H(surface) + 1/2 Br₂(g) → Br(surface) + 1/2 H₂(g)", "mean_from_the_starting_surface": {"r²SCAN+rVV10": -1.42, "RPBE": -1.05, "rev-vdW-DF2": -1.33, "HSE06": -1.19}, "methods_on_its_sign": "they agree"}], "taking_off_an_atom": {"about": "The energy to take one atom of the surface into the gas, alone or with ligands from within 5 Å. PET-MAD-S ranked up to 12 unlike atoms that have enough within that reach, mostly with only their own and the nearest others, and DFT relaxed what the easiest of those left behind. That had no further search, so each value is an upper bound on its reaction's energy in this cell. A lone atom was taken from a modified site. Bonds and moves are net changes, since a like atom can drop into the hole. Only these products were tried.", "from_this_surface": [{"leaves_as": "SiBr(g)", "its_unpaired_electrons_in_r²SCAN+rVV10": 1, "energy_eV": {"r²SCAN+rVV10": 6.31, "RPBE": 4.88, "rev-vdW-DF2": 5.71, "HSE06": 6.09}, "methods_on_the_sign": "they agree", "bonds_cut": {"Si–Si": 3}, "its_ligands": "It had 1 of its 1 ligand already.", "atoms_tried": 3, "largest_move_of_the_rest_Å": 0.15, "doubts": ["Some of these results are doubtful; see the notes after them."], "notes_on_the_results": {"doubts": ["It has little or no gap in r²SCAN+rVV10, and the mesh was chosen for a slab with one."]}}, {"leaves_as": "SiBr₂(g)", "its_unpaired_electrons_in_r²SCAN+rVV10": 0, "energy_eV": {"r²SCAN+rVV10": 6.08, "RPBE": 4.25, "rev-vdW-DF2": 5.3, "HSE06": 5.71}, "methods_on_the_sign": "they agree", "bonds_cut": {"Si–Si": 3, "Si–Br": 1}, "its_ligands": "It had 1 of its 2 ligands, and took 1 from other atoms.", "atoms_tried": 3, "largest_move_of_the_rest_Å": 0.53, "doubts": ["Some of these results are doubtful; see the notes after them."], "notes_on_the_results": {"doubts": ["It has little or no gap in r²SCAN+rVV10, and the mesh was chosen for a slab with one."]}}, {"leaves_as": "SiBr₄(g)", "its_unpaired_electrons_in_r²SCAN+rVV10": 0, "energy_eV": {"r²SCAN+rVV10": 6.96, "RPBE": 5.11, "rev-vdW-DF2": 6.68, "HSE06": 6.54}, "methods_on_the_sign": "they agree", "bonds_cut": {"Si–Si": 3, "Si–Br": 3}, "its_ligands": "It had 1 of its 4 ligands, and took 3 from other atoms.", "atoms_tried": 2, "largest_move_of_the_rest_Å": 0.12, "doubts": ["Some of these results are doubtful; see the notes after them."], "notes_on_the_results": {"doubts": ["It has little or no gap in r²SCAN+rVV10, and the mesh was chosen for a slab with one."]}}], "from_the_starting_surface": [{"leaves_as": "SiH(g)", "its_unpaired_electrons_in_r²SCAN+rVV10": 1, "energy_eV": {"r²SCAN+rVV10": 6.97, "RPBE": 5.94, "rev-vdW-DF2": 6.39, "HSE06": 6.96}, "methods_on_the_sign": "they agree", "bonds_cut": {"Si–Si": 3}, "its_ligands": "It had 1 of its 1 ligand already.", "atoms_tried": 2, "largest_move_of_the_rest_Å": 0.11, "doubts": ["Some of these results are doubtful; see the notes after them."], "notes_on_the_results": {"doubts": ["It has little or no gap in r²SCAN+rVV10, and the mesh was chosen for a slab with one."]}}]}, "the_modified_layer": {"about": "All in r²SCAN+rVV10, as means over each group. For the surface's own atoms, two numbers are the values before and after the modification. Bonds are judged by distance. A back bond joins two of the starting surface's atoms, other than H and terminal groups, and counts as broken once it's 25% longer or another atom has gone into it. ICOHP (more negative for a stronger covalent bond, and not a bond energy) and the bond order ICOBI come from our DFT code's own, still provisional projection, and compare only between bonds of the same elements. Bader's charges are left out where their basins are in doubt. Löwdin's depend on the projection, and show only trends.", "added_atoms": [{"atoms": "6 Br, bonded to 1 Si", "height_over_those_Å": 2.24, "Bader_charge_e": -0.67, "Löwdin_charge_e": -0.16, "Br–Si": {"length_Å": 2.238, "ICOHP_eV": -6.22, "ICOBI": 0.91}}], "lowest_and_highest_added_atom_over_the_starting_top_Å": [0.73, 0.73], "mean_distance_to_the_nearest_like_added_atom_Å": {"Br": 3.84}, "the_surface's_atoms": [{"atoms": "6 Si, bonded to 1 Br of the added atoms", "rise_Å": -0.01, "Bader_charge_e": [0.67, 0.55], "change_of_Löwdin_charge_e": 0.16, "back_bonds_an_atom": {"before": 3.0, "kept": 3.0}, "kept_back_bonds": {"to": "Si", "length_Å": [2.346, 2.347], "ICOHP_eV": [-5.55, -5.53], "ICOBI": [0.938, 0.904]}}], "broken_back_bonds_in_the_cell": 0}, "levels_eV": {"about": "The edges are the highest filled and lowest empty levels on the mesh, from the vacuum over the top face. The whole slab's are often states of its untreated back, so the upper half's take only levels with a third or more of their weight above about the starting slab's middle, and can jump by 1 eV or more as a level crosses that share. They are a thin slab's, which may be surface states, and aren't the bulk's ionisation energy or electron affinity.", "edges": {"r²SCAN+rVV10": {"before": {"whole_slab": [-4.92, -3.63], "upper_half": [-4.92, -3.63]}, "after": {"whole_slab": [-5.61, -4.35], "upper_half": [-5.61, -4.35]}}, "HSE06": {"before": {"whole_slab": [-5.15, -3.44], "upper_half": [-5.15, -3.44]}, "after": {"whole_slab": [-5.9, -4.22], "upper_half": [-5.9, -4.22]}}}, "rise_of_the_vacuum_level_over_the_held_atoms'_potential": {"r²SCAN+rVV10": 0.72, "RPBE": 0.63, "rev-vdW-DF2": 0.65, "HSE06": 0.78}}, "other_structures": {"others_that_r²SCAN+rVV10_relaxed_to_within_0.01_to_0.2_eV_a_cell": 2, "some_with_other_sites_or_bonds (which needn't be the next lowest)": [{"r²SCAN+rVV10_energy_above_this_one_eV_a_cell": 0.36, "added_atoms": "6 Br bonded to 1 Si. Broken bonds of the surface's own: 9. New ones: 9."}]}, "structure": {"about": "Relaxed in r²SCAN+rVV10, in Cartesian Å, and without its 45 deepest atoms.", "cell": [[11.531, 0.0, 0.0], [-5.766, 9.986, 0.0], [0.0, 0.0, 30.0]], "added": ["Br -1.92 7.77 12.76", "Br 0.00 4.44 12.76", "Br 9.61 1.11 12.76", "Br 5.76 1.11 12.76", "Br 3.84 4.44 12.76", "Br 5.76 7.77 12.76"], "others": ["H 1.92 1.11 12.07", "H 7.69 4.44 12.07", "H 1.92 7.77 12.07", "Si 7.69 4.44 10.58", "Si 1.92 1.11 10.58", "Si 1.92 7.77 10.58", "Si 5.77 7.77 10.52", "Si 9.61 1.11 10.52", "Si 0.00 4.44 10.52", "Si -1.92 7.77 10.52", "Si 3.84 4.44 10.52", "Si 5.77 1.11 10.52", "Si -3.84 8.89 9.77", "Si 7.69 2.23 9.77", "Si 3.83 8.87 9.77", "Si -1.93 5.54 9.77", "Si 1.92 5.56 9.77", "Si 3.83 2.21 9.77", "Si 5.78 5.54 9.77", "Si 0.01 2.21 9.77", "Si 0.01 8.87 9.77"]}, "run_times": ["r²SCAN+rVV10 relaxation of the starting surface in our DFT code, with other functionals' single points (72 atoms): 305 s on 16 vCPUs (AMD EPYC).", "r²SCAN+rVV10 relaxations of a gas in our DFT code, with other functionals' single points, 7 runs (2 to 5 atoms): 29 to 682 s each on 8 vCPUs (AMD EPYC, Intel Xeon).", "relaxations with the treatment undone, on the learned potential PET-MAD-S (1.6): 64 s on 16 vCPUs (Intel Xeon 6975P-C).", "r²SCAN+rVV10 relaxations of the surfaces that products leave behind, in our DFT code, with other functionals' single points, 2 runs (67 to 70 atoms): 1,516 to 10,206 s each on 16 vCPUs (AMD EPYC, Intel Xeon).", "HSE06 single points in our DFT code, from r²SCAN+rVV10's states (70 atoms): 48 s on one H200.", "a look for atoms to remove, on the learned potential PET-MAD-S (1.6), 2 runs: 21 to 28 s each on 16 vCPUs (AMD EPYC 9755, Intel Xeon).", "basin hopping on the learned potentials PET-MAD-XS and PET-MAD-S (1.6), 2 runs (72 atoms): 694 to 858 s each on 16 vCPUs (AMD EPYC, Intel Xeon).", "r²SCAN+rVV10 relaxations of a coverage's candidates in our DFT code, with other functionals' single points, 2 runs (72 atoms): 526 to 562 s each on 16 vCPUs (AMD EPYC, Intel Xeon 6975P-C).", "relaxations with a learned potential, and not DFT, 3 runs (72 atoms): 1 s each on one shared H100.", "HSE06 single points in our DFT code, from r²SCAN+rVV10's states (70 atoms): 96 s on one H100."]}